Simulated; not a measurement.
{"formula": "Ti3Ni2Pd3", "space_group": "Immm", "property": "a calculation that gave no result", "of": {"calculation": "magnetocrystalline anisotropy", "settings": {"functional": "r2SCAN", "self-consistent": false}}, "method": {"name": "magnetocrystalline anisotropy, for the crystal as relaxed in r²SCAN", "program": "dft"}, "notes": ["The remaining notes are on the crystal's structure and ground state.", "r²SCAN can give a metal moments that are too large, or that the real one lacks, and can choose the wrong order."], "caution": "The crystal's structure or ground state is in some doubt; see the notes after the results.", "structure": {"cell": {"a": 3.689, "b": 3.871, "c": 15.767}, "sites": [["Ti", "2a", 0, 0, 0], ["Ti", "4j", 0.5, 0, 0.3569], ["Ni", "4i", 0, 0, 0.2509], ["Pd", "2c", 0.5, 0.5, 0], ["Pd", "4j", 0.5, 0, 0.1288]], "relaxed_in": "r²SCAN", "starting_structure": "a calculated one from the Alexandria database"}, "ground_state": {"method": "r²SCAN", "program": "dft", "energy_above_hull_meV_per_atom": 61, "magnetic_order": "antiferromagnetic", "kind_of_order_is_decided_in_this_method": false}, "notes_on_the_results": {"notes": ["The anisotropy is not settled, since the spins' response to spin–orbit coupling could not be solved.", "The remaining notes are on the crystal's structure and ground state.", "The magnetic order is undecided, since the lowest states are too close to rank with confidence."]}, "run_times": {"this_calculation": ["r²SCAN single point with force-theorem magnetic anisotropy, stopped by an error (16 atoms, 200 k-points, spin-polarised): 73 s on 16 vCPUs (AMD EPYC)."]}}